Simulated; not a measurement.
{"formula": "Ti2TaNi2Al5", "space_group": "P4/mbm", "property": "Bader charges", "method": {"name": "r²SCAN, with Bader's analysis of the density", "program": "our DFT code", "known_error": "In our tests on over 100 crystals, our DFT code's and VASP's mean charges of an element differed by 0.01 e in the median, and by about 0.3 e at most, in perchlorates, where our DFT code's match a calculation with all the electrons."}, "notes": ["Sites are numbered by element in the order of the structure's list, and are given only where an element's atoms differ by 0.05 e or more.", "A Bader charge is not an oxidation state: in a salt it's usually smaller, and in an alloy it also counts how the atoms share the space.", "Our own script averages the atoms' charges, and gives any maximum of the density on a bond between two like atoms of a non-metal or metalloid to those atoms.", "Electrons between the atoms, as in an electride, count as an atom's unless the density has a maximum there.", "The values leave out spin–orbit coupling."], "structure": {"cell": {"a": 8.643, "c": 3.925}, "sites": [["Ti", "4g", 0.1768, 0.6768, 0], ["Ta", "2a", 0, 0, 0], ["Ni", "4g", 0.3806, 0.8806, 0], ["Al", "2c", 0, 0.5, 0.5], ["Al", "8j", 0.0701, 0.2099, 0.5]], "relaxed_in": "r²SCAN", "starting_structure": "a calculated one from the Alexandria database"}, "values": {"mean_charges_e": {"Ti": 1.29, "Ta": -0.84, "Ni": -2.89, "Al": 0.81}, "charges_of_unlike_sites_e": {"Al1": 1.11, "Al2": 0.73}, "mean_basin_volumes_Å3": {"Ti": 11.3, "Ta": 23.3, "Ni": 22.4, "Al": 11.2}}, "ground_state": {"method": "r²SCAN", "program": "our DFT code", "energy_above_hull_meV_per_atom": 104, "magnetic_order": "none"}, "run_times": {"this_property": ["Our DFT code, r²SCAN single point with Bader charges (20 atoms, 288 k-points): 47 s on 16 vCPUs (Intel Xeon)."]}}